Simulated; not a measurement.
{"formula": "PbO", "space_group": "Pbcm", "property": "point defect", "of": {"defect": "Co on Pb's site"}, "method": {"name": "r²SCAN+rVV10 supercell at one k-point, searched from several starting structures in PBEsol, relaxed in VASP, given its energies by single points in our DFT code, corrected for its size, and set against HSE06's band edges", "program": "VASP 6.6.1 for the supercells' structures, with our DFT code for their energies, our DFT code for the band edges and the permittivity, and pydefect 0.10.1 for the correction", "known_error": "Twenty-nine levels of Ti to Cu, nearly all in tetrahedral semiconductors, were 0.2 eV from measured ones on average, but both in gaps of over 3.5 eV were 0.8 too high; formation energies were 0.5 eV off for Schottky and Frenkel pairs, nearly all in halides, and a like calculation of neutral oxygen vacancies was 0.8 eV off. All those tests but the oxygen vacancies' had VASP's energies for the supercells, and not our DFT code's. The cells weren't relaxed again in our DFT code, which would usually change the energies only slightly. A capture's relaxation and emission peak are more sensitive to that."}, "notes": ["Charges from +3 to −3 were calculated, in a supercell of 64 atoms whose images lie 11.1 Å apart. There, at one mean-value k-point, away from Γ, VASP relaxed 36 defect structures with PBEsol, and then, with r²SCAN+rVV10, the best at each charge that the defect held. A relaxation stops, often at its first step in the second functional, once it is predicted to gain under 4 meV more in the first or 8 meV in the second, and that gain is counted. One that runs out of steps may have up to 50 meV left. The size correction (after Kumagai and Oba) uses a static permittivity of 9 to over 200 by axis.", "The remaining notes are on the crystal's structure and ground state.", "The crystal's relaxation began in space group Pca2_1 with 8 atoms in the primitive cell, and ended within 0.03 Å of the higher symmetry of space group Pbcm.", "The gap in r²SCAN+rVV10 is typically 20 to 30% too narrow, by our tests.", "With spin–orbit coupling a gap in r²SCAN+rVV10 is usually too narrow, so it needn't be nearer the real one than the gap without."], "caution": "Some of these results are doubtful; see the notes after them.", "values": {"host_band_gap_eV": 2.96, "stable_charges": [2, 1, 0, -1], "further_charges_may_be_stable": true, "transition_levels": [{"charges": "+2/+1", "above_valence_band_eV": 0.78, "below_conduction_band_eV": 2.17}, {"charges": "+1/0", "above_valence_band_eV": 1.71, "below_conduction_band_eV": 1.24}, {"charges": "0/-1", "above_valence_band_eV": 2.88, "below_conduction_band_eV": 0.08}], "formation_energy_with_fermi_level_at_valence_band_top_eV": {"+3": -0.6, "+2": -1.25, "+1": -0.47, "0": 1.24, "-1": 4.12, "-2": 7.72}, "formation_energy_with_fermi_level_in_mid_gap_eV": 1.01, "growth_for_these_energies": {"favours_the_defect": "most", "chemical_potentials_from_elements_at_0_K_eV": {"Co": 0.0, "Pb": -0.07}, "in_equilibrium_with": ["elemental Co", "solid Co₃O₄ from the Materials Project"]}, "unpaired_electrons": {"+2": 3, "+1": 2, "0": 3, "-1": 2}, "capture_of_a_carrier": {"charge_before": 0, "captures": "hole", "zero_phonon_line_eV": 1.71, "relaxation_energy_eV": null, "mean_phonon_energy_meV": null, "huang_rhys_factor": null, "classical_barrier_to_nonradiative_capture_eV": null, "emission_peak_if_radiative_eV": null, "emission_width_at_300_K_eV": null}}, "structure": {"cell": {"a": 5.93, "b": 5.508, "c": 4.706}, "sites": [["Pb", "4d", 0.2298, 0.0109, 0.25], ["O", "4d", 0.1329, 0.407, 0.25]], "relaxed_in": "r²SCAN+rVV10", "starting_structure": "a calculated one from the Materials Project"}, "ground_state": {"method": "r²SCAN+rVV10", "program": "our DFT code", "energy_above_hull_meV_per_atom": 0, "magnetic_order": "none"}, "notes_on_the_results": {"notes": ["Aligned by the mean electrostatic potential, HSE06's valence-band top lies 0.39 eV below r²SCAN+rVV10's, and its conduction-band bottom 0.15 eV above r²SCAN+rVV10's, whose gap is 2.42 eV with the supercell's settings. These values leave out spin–orbit coupling, which narrows the ground state's gap by 0.12 eV. Unless it is said below, a deep level stays put while those edges move, so its depth changes by that edge's shift.", "The formation energies and levels are from single points in our DFT code with r²SCAN+rVV10, at the same k-point, on the structures that VASP relaxed: the perfect cell's and the defect's at charges of +3, +2, +1, 0, −1, −2 and −3. The elements' energies are our DFT code's too, as the chemical potentials are. The structures, the spins, the orbitals that decide which states count and the relaxation that follows a capture are VASP's. So are r²SCAN's own gap and band edges above, and the energy by which the perfect crystal traps a carrier, which therefore compares only roughly with the energies here.", "At a charge of +1, with two unpaired electrons and 89% of the atoms' spin on one Co, it has 4 O at 1.83 Å, where Pb had 4 O at 2.23 to 2.46 Å, and lies 1.0 Å off the site. At a charge of 0, with three unpaired electrons and 89% of the atoms' spin on one Co, it has 4 O at 1.96 to 2.00 Å, where Pb had 4 O at 2.23 to 2.46 Å, and lies 0.8 Å off the site. At a charge of +2, with three unpaired electrons and 73% of the atoms' spin on one Co, it has 4 O at 1.77 to 1.80 Å, where Pb had 4 O at 2.23 to 2.46 Å, and lies 1.1 Å off the site. At a charge of −1, with two unpaired electrons and 92% of the atoms' spin on one Co, it has 4 O at 1.90 to 2.26 Å, where Pb had 4 O at 2.23 to 2.46 Å, and lies 1.1 Å off the site.", "At a charge of 0 the defect can capture a hole from the valence-band top, which frees 1.71 eV. The energy that the atoms then give to phonons is uncertain, since before they move the captured carrier may lie partly in a band, so it isn't given, and nor is what follows from it. Any error in HSE06's gap passes into these energies. Transitions within Co's own d or f shells weren't calculated. The hole is taken from its band's edge, though by this method it first traps itself in this crystal, by perhaps 0.27 eV, which would lower the zero-phonon line by as much.", "Where Co has a partly filled d or f shell, its levels are less sure, since r²SCAN misplaces such a shell. At a charge of +3 a state with four unpaired electrons lay lowest in PBEsol, but had some of its charge in a band. So the one that was kept, with no unpaired electrons, may be an excited state, and that charge more stable than it seems.", "With the Fermi level at the valence-band top, the formation energy is 11.30 eV at a charge of −3. By these runs that charge is never stable, and in a larger cell the defect may not keep it.", "O₂ is taken as no richer than at 1000 K and 1 bar, and all else is at 0 K. With the Fermi level less than 0.63 eV above the valence-band top its energy is below zero, so it would form until it had pushed the Fermi level back.", "At a charge of −2, where it isn't stable, the last carriers may be the band's own, which only so small a cell holds near the defect. The level (0/−1) lies inside r²SCAN's own conduction band, and would leave the gap if it moved with that edge to HSE06's. The level (0/−1) lies so near the conduction-band bottom that the charge −1 may not be stable. Only the nearest neighbours are listed, so longer bonds may be left out. In such a compound of Pb, HSE06's gap may be too wide as well as too narrow, and the levels' depths err with it. The edges' error also passes into the formation energies of charged states, and of those with a shallow or localised carrier."]}, "run_times": {"this_property": ["Our DFT code, r²SCAN single point, 2 runs (8 atoms): 5 s (72 k-points) and 8 s (240 k-points) on 4 vCPUs (AMD EPYC 9R45).", "Our DFT code, r²SCAN single point with band energies, 4 runs (8 atoms): from 6 s (72 k-points, bands at 15 k-points) to 11 s (72 k-points, bands at 91 k-points) on 4 vCPUs, summing to 37 s.", "Our DFT code, r²SCAN single point with band energies (8 atoms, 72 k-points, bands at 49 k-points): 4 s on 16 vCPUs (AMD EPYC).", "Our DFT code, HSE06 single point with band energies (8 atoms, 64 k-points, bands at 5 k-points): 53 s on 16 vCPUs (AMD EPYC).", "Our DFT code, r²SCAN DFPT Γ-point phonons, permittivity and Born charges with their ground state (8 atoms, 96 k-points, further k-points of its own for the field's response): 1.8 min on 4 vCPUs (Intel Xeon Platinum 8375C).", "Our DFT code, r²SCAN DFPT Γ-point phonons with their ground state (8 atoms, 384 k-points): 72 s on 4 vCPUs (AMD EPYC 9R45).", "pydefect, finite-size charge corrections, 42 runs: 2 to 5 s each on 4 vCPUs, summing to 2.4 min.", "Our DFT code, r²SCAN+rVV10 single point, 8 runs (64 atoms, 1 k-point): from 27 s to 85 s (spin-polarised) on 4 vCPUs (Intel Xeon), summing to 7.5 min.", "Our DFT code, r²SCAN+rVV10 single point with band energies (8 atoms, 108 k-points, bands at 4 k-points): 8 s on 4 vCPUs (Intel Xeon).", "Its runs, timed or not, include those on the perfect crystal, and any on an element, but not those behind its hull of competing phases."]}}